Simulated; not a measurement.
{"formula": "Sr2PdPt3Si4", "space_group": "P-4m2", "property": "optical response and colour of a metal", "method": {"name": "r²SCAN", "program": "dft", "known_error": "In our tests on 21 metals, its reflectance near 633 nm missed the measured one by 4 percentage points in the median, but by 19 to 28 in copper, TiN and AuAl₂, and in an earlier test by 38 in VN."}, "notes": ["The spectrum is that of independent particles, without local fields or spin–orbit coupling. The free electrons' damping isn't calculated, but taken as 0.1 eV. The transitions between bands are smeared by 0.1 eV, and their lifetimes, which would smooth peaks and dips, are left out.", "A reflectance is a flat surface's at normal incidence, and the colour is that of its mirror reflection in daylight. They and ε are means over polarisations. The film is free-standing and has that mean ε, and the sunlight is AM1.5G. The sphere is far smaller than the wavelength, and a value for a range is a mean over photon energy.", "The lowest plasmon is taken as the first energy at which ε₁ rises through zero with an ε₂ under 2, or under 5 if that zero is sharp. The strongest peak of energy loss can lie far higher. Over 8 eV ε₁ often grazes zero, so the plasmon can be many eV wide, and another zero could have counted. Its energy hasn't been tested against measurement."], "structure": {"cell": {"a": 4.304, "c": 9.901}, "sites": [["Sr", "2g", 0, 0.5, 0.2542], ["Pd", "1a", 0, 0, 0], ["Pt", "1b", 0.5, 0.5, 0], ["Pt", "2g", 0, 0.5, 0.6219], ["Si", "1c", 0.5, 0.5, 0.5], ["Si", "1d", 0, 0, 0.5], ["Si", "2g", 0, 0.5, 0.8742]], "relaxed_in": "r²SCAN", "starting_structure": "a calculated one from the Alexandria database"}, "values": {"unscreened_plasma_energy_of_free_electrons_eV": 4.71, "least_unscreened_plasma_energy_over_polarisations_eV": 2.88, "polarisation_of_plasmon_and_onset": "across c", "lowest_plasmon_eV": 16.55, "interband_onset_eV": null, "reflectance_percent": {"450 nm": 44, "550 nm": 65, "633 nm": 64, "650 nm": 65}, "permittivity_at_633_nm": {"ε1": -9.9, "ε2": 13}, "interband_ε2": {"0.5 eV": 51, "0.75 eV": 53, "1 eV": 45, "1.25 eV": 28, "1.5 eV": 22, "2 eV": 12, "3 eV": 6.7, "5 eV": 5.8}, "plasmonic_quality_−ε1/ε2_at_633_nm": 0.77, "colour_CIELAB": {"L*": 83, "a*": -5, "b*": 17, "C*": 18}, "sunlight_absorbed_by_an_opaque_piece_percent": 34, "daylight_through_a_10_nm_film_percent": 39, "width_of_hyperbolic_range_eV": 0.0, "absorption_of_a_small_sphere_in_water_um2_per_um3": {"400 to 700 nm": 31, "700 to 1350 nm": 4.7}, "mean_interband_ε2_from_800_to_2500_nm": 40}, "ground_state": {"method": "r²SCAN", "program": "dft", "energy_above_hull_meV_per_atom": 1, "magnetic_order": "none"}, "notes_on_the_results": {"notes": ["The free electrons' plasma energy is 4.71 eV (5.4 across c and 2.9 along c). The plasmon is given for light polarised across c, where the crystal conducts best. That polarisation's ε₁ first rises through zero at 2.91 eV, but with an ε₂ of 7.8 that is too damped to count as a plasmon. The lowest zero that is sharp, or has little loss, is the plasmon at 16.55 eV.", "Up to 8 eV, the mean ε₂ of the transitions between bands has a local peak of 6.8 at 6.4 eV. For light polarised across c, the ε₂ of the transitions between bands is already over 1 at 0.3 eV, the lowest energy that is looked at, so no onset is given. A clear window, in which it stays under 1 just above the plasmon, is looked for only where the plasmon lies under 5 eV.", "At 633 nm, by axis, ε is −6.5 + 12i across c and −17 + 15i along c. Depending on the polarisation, it reflects 59% across c and 75% along c, a contrast of 16 points.", "The absorption of a small sphere of it in water has no strong, clear peak between 0.5 and 5 eV. The sphere's plasmon needs ε₁ near −3.5 and a small ε₂.", "From 6.34 eV to 7.05 eV, ε₁ is negative for one polarisation and positive for another, and that is the widest of several such stretches. But to count as hyperbolic it has to be larger in size than ε₂ in both, and no such range is 0.05 eV wide. Within that stretch it comes nearest at 6.60 eV, where ε is 0.95 + 6.9i across c and −0.86 + 6.3i along c."]}, "run_times": {"this_property": ["r²SCAN single point with independent-particle optics (10 atoms, 294 k-points, 84 empty bands, k·p interpolation between the k-points): 30 min on 4 vCPUs (AMD EPYC)."]}}